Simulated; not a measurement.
{"formula": "AuSc3O6", "space_group": "P-1", "property": "spin–orbit splittings at the band edges", "method": {"name": "r²SCAN with spin–orbit coupling", "program": "dft", "known_error": "In our tests on 11 semiconductors with no atom heavier than tellurium, r²SCAN's split-off energies were typically 5% under the measured ones (in Carrier and Wei, arXiv:cond-mat/0403409), while its gaps are usually too narrow, and its spin splittings have had only one test against measurement (Sakano et al., arXiv:1205.3005)."}, "notes": ["The bands, and so the gap, were made self-consistent with spin–orbit coupling, with no atom moved.", "The crystal has an inversion, which with time reversal keeps every level twofold, so no band's spins are split.", "Coordinates of k are in the reciprocal axes of the conventional cell.", "The remaining notes are on the crystal's structure and ground state.", "In our tests on compounds of Rh, Ir, Pd, Pt or Au with oxygen or a halogen, the gap in r²SCAN was typically 30 to 50% narrower than HSE06's, which may itself be too wide."], "structure": {"cell": {"a": 3.272, "b": 5.285, "c": 6.785, "alpha": 88.46, "beta": 77.81, "gamma": 89}, "sites": [["Au", "1a", 0, 0, 0], ["Sc", "1b", 0, 0, 0.5], ["Sc", "2i", 0.386, 0.5292, 0.758], ["O", "2i", 0.1228, 0.1981, 0.2253], ["O", "2i", 0.1732, 0.6672, 0.1032], ["O", "2i", 0.4717, 0.2552, 0.5413]], "relaxed_in": "r²SCAN", "starting_structure": "a calculated one, made by putting other elements into a structure from the Materials Project or the Crystallography Open Database and relaxing it with the learned potential PET-OMat"}, "values": {"r²SCAN_gap_without_the_coupling_eV": 2.21, "r²SCAN_gap_with_the_coupling_eV": 2.23, "valence_top_at": "zone-boundary point k = (0.5, 0.5, 0.5)", "conduction_bottom_at": "zone-boundary point k = (0, 0.5, 0)", "valence_spin_splitting_meV": 0, "valence_spin_splitting_coefficient_α_eV_Å": 0, "conduction_spin_splitting_meV": 0, "conduction_spin_splitting_coefficient_α_eV_Å": 0}, "ground_state": {"method": "r²SCAN", "program": "dft", "energy_above_hull_meV_per_atom": 20, "magnetic_order": "none"}, "notes_on_the_results": {"notes": ["Without the coupling, neither edge is a threefold level that lies clear of the other bands, so no split-off energy is given."]}, "run_times": {"this_property": ["r²SCAN+SOC single point with band energies (10 atoms, 84 k-points, with a search for the band edges over many further k-points): 14 s on 16 vCPUs (AMD EPYC)."]}}